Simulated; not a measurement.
{"series": "P atoms through sheets with no defect", "what_changes": "the sheet", "about": "These values are gathered from the members' own records, and the series may have further members that aren't given here. A pair of members is compared in the methods that have both. The methods disagree on it if two put it in opposite orders, each by more than any stated margin, and it's otherwise too close to tell if one is within that margin. Signs are counted likewise. A percentage is null where the mean size is within the margin. Agreement between methods doesn't show that they're right.", "quantities": [{"quantity": "the barrier for one neutral atom to pass through, from where it lands on the upper face (0 where it falls into the opening; a low one can hide a deep trap, as it leaves out the energy to get away), in eV", "methods_and_checks": ["Plane-wave PAW DFT in VASP 6.6.1, on a neutral, free-standing sheet. r²SCAN+rVV10 (in TaS₂ and NbS₂, rev-vdW-DF2) relaxed the minima and paths, which the learned potential PET-MAD-S 1.6 proposed, and the other functionals are single points at its structures. Energies are static, with no zero-point terms. This kind missed its only measured barrier: r²SCAN+rVV10 gives 4.2 eV for H through flat graphene, four times the 1.0 eV that one lab infers for it (Sun et al., arXiv:1912.09220), perhaps of another process. H's binding to graphene is within 3% of a value inferred from its lifetime on graphite, and Si's bond in graphene's vacancy within 4% of its imaged length. Six of seven observed sites or moments are right. The exception is H on h-BN, which is seen on B in a thin film, and here rests unbonded. Nothing is checked for the chalcogenides, or for a barrier at a defect. The search can miss a lower path or minimum. Two random cases that were searched again, harder and from another seed, gave the same within 1 meV, which is too few to say how often. The cell's size is still untested for atoms. The other functionals are at the main one's lattice constant, so part of their spread is strain. In graphene and h-BN, RPBE gains about 0.8 eV for each Å by which the sheet's bonds lengthen in all, which can be most of a low barrier, and rev-vdW-DF2 a third of that. "], "members": [{"member": "hexagonal bilayer SiO₂", "note": "In r²SCAN+rVV10 the top lies 1.3 eV over the free atom, so a landed atom leaves the sheet more easily than it passes, unless leaving has as high a barrier, which wasn't calculated.", "r²SCAN+rVV10": 1.44, "HSE06+D3(BJ)": 1.47, "rev-vdW-DF2": 1.34, "RPBE+D3(0)": 1.73}, {"member": "monolayer 1H-MoS₂", "note": "In r²SCAN+rVV10 the top lies 2.4 eV over the free atom, so a landed atom leaves the sheet more easily than it passes, unless leaving has as high a barrier, which wasn't calculated.", "r²SCAN+rVV10": 3.15, "HSE06+D3(BJ)": 2.34, "rev-vdW-DF2": 3.02, "RPBE+D3(0)": 3.27}, {"member": "monolayer 1H-WSe₂", "note": "A trap lies on the path, out of which the atom has to climb about 4.1 eV in r²SCAN+rVV10, more than the barrier from above. In r²SCAN+rVV10 the top lies 1.7 eV over the free atom, so a landed atom leaves the sheet more easily than it passes, unless leaving has as high a barrier, which wasn't calculated.", "r²SCAN+rVV10": 2.04, "HSE06+D3(BJ)": 2.03, "rev-vdW-DF2": 1.93, "RPBE+D3(0)": 1.91}, {"member": "monolayer 1H-WS₂", "note": "In r²SCAN+rVV10 the top lies 3.4 eV over the free atom, so a landed atom leaves the sheet more easily than it passes, unless leaving has as high a barrier, which wasn't calculated.", "r²SCAN+rVV10": 3.97, "HSE06+D3(BJ)": 3.43, "rev-vdW-DF2": 3.82, "RPBE+D3(0)": 4.14}, {"member": "monolayer h-BN", "note": "In r²SCAN+rVV10 the top lies 5.8 eV over the free atom, so a landed atom leaves the sheet more easily than it passes, unless leaving has as high a barrier, which wasn't calculated. In r²SCAN+rVV10 the cell's moment is 3 μB at the upper landing and 1 at the top, so the barrier assumes that the spin changes freely on the way. At the top of the path the guest has pulled one of the sheet's atoms from its place.", "r²SCAN+rVV10": 5.9, "HSE06+D3(BJ)": 5.95, "rev-vdW-DF2": 5.64, "RPBE+D3(0)": 5.75}], "agreement": {"margin": 0.1, "all methods": {"on_each_member's_sign": {"agree": 5, "disagree": 0}, "on_each_pair's_order": {"agree": 10, "disagree": 0}}, "HSE06+D3(BJ) against r²SCAN+rVV10": {"on_each_member's_sign": {"agree": 5, "disagree": 0}, "on_each_pair's_order": {"agree": 10, "disagree": 0}, "mean_difference": -0.256, "mean_absolute_difference_as_percent_of_the_mean_size": 8.7, "mean_absolute_difference_in_changes_between_members_as_percent_of_their_mean_size": 21.1}, "rev-vdW-DF2 against r²SCAN+rVV10": {"on_each_member's_sign": {"agree": 5, "disagree": 0}, "on_each_pair's_order": {"agree": 10, "disagree": 0}, "mean_difference": -0.15, "mean_absolute_difference_as_percent_of_the_mean_size": 4.5, "mean_absolute_difference_in_changes_between_members_as_percent_of_their_mean_size": 3.3}, "RPBE+D3(0) against r²SCAN+rVV10": {"on_each_member's_sign": {"agree": 5, "disagree": 0}, "on_each_pair's_order": {"agree": 10, "disagree": 0}, "mean_difference": 0.06, "mean_absolute_difference_as_percent_of_the_mean_size": 5.2, "mean_absolute_difference_in_changes_between_members_as_percent_of_their_mean_size": 10.9}}}, {"quantity": "the atom's binding energy in the deepest minimum that was found at the opening with the sheet's atoms in their places, from the free atom (positive where it binds), in eV", "methods_and_checks": ["Plane-wave PAW DFT in VASP 6.6.1, on a neutral, free-standing sheet. r²SCAN+rVV10 (in TaS₂ and NbS₂, rev-vdW-DF2) relaxed the minima and paths, which the learned potential PET-MAD-S 1.6 proposed, and the other functionals are single points at its structures. Energies are static, with no zero-point terms. This kind missed its only measured barrier: r²SCAN+rVV10 gives 4.2 eV for H through flat graphene, four times the 1.0 eV that one lab infers for it (Sun et al., arXiv:1912.09220), perhaps of another process. H's binding to graphene is within 3% of a value inferred from its lifetime on graphite, and Si's bond in graphene's vacancy within 4% of its imaged length. Six of seven observed sites or moments are right. The exception is H on h-BN, which is seen on B in a thin film, and here rests unbonded. Nothing is checked for the chalcogenides, or for a barrier at a defect. The search can miss a lower path or minimum. Two random cases that were searched again, harder and from another seed, gave the same within 1 meV, which is too few to say how often. The cell's size is still untested for atoms. The other functionals are at the main one's lattice constant, so part of their spread is strain. In graphene and h-BN, RPBE gains about 0.8 eV for each Å by which the sheet's bonds lengthen in all, which can be most of a low barrier, and rev-vdW-DF2 a third of that. "], "members": [{"member": "hexagonal bilayer SiO₂", "r²SCAN+rVV10": 0.13, "HSE06+D3(BJ)": 0.18, "rev-vdW-DF2": 0.15, "RPBE+D3(0)": 0.14}, {"member": "monolayer 1H-MoS₂", "note": "In r²SCAN+rVV10 a minimum with an atom of the sheet out of its place lies 1.35 eV deeper.", "r²SCAN+rVV10": 0.79, "HSE06+D3(BJ)": 0.88, "rev-vdW-DF2": 0.95, "RPBE+D3(0)": 0.87}, {"member": "monolayer 1H-WSe₂", "note": "In r²SCAN+rVV10 a minimum with an atom of the sheet out of its place lies 2.15 eV deeper.", "r²SCAN+rVV10": 0.38, "HSE06+D3(BJ)": 0.52, "rev-vdW-DF2": 0.58, "RPBE+D3(0)": 0.54}, {"member": "monolayer 1H-WS₂", "note": "In r²SCAN+rVV10 a minimum with an atom of the sheet out of its place lies 1.44 eV deeper.", "r²SCAN+rVV10": 0.58, "HSE06+D3(BJ)": 0.68, "rev-vdW-DF2": 0.75, "RPBE+D3(0)": 0.71}, {"member": "monolayer h-BN", "note": "At the top of the path the guest has pulled one of the sheet's atoms from its place.", "r²SCAN+rVV10": 0.14, "HSE06+D3(BJ)": 0.16, "rev-vdW-DF2": 0.16, "RPBE+D3(0)": 0.14}], "agreement": {"margin": 0.1, "all methods": {"on_each_member's_sign": {"agree": 5, "disagree": 0}, "on_each_pair's_order": {"agree": 9, "disagree": 0, "too_close_to_tell": 1}}, "HSE06+D3(BJ) against r²SCAN+rVV10": {"on_each_member's_sign": {"agree": 5, "disagree": 0}, "on_each_pair's_order": {"agree": 9, "disagree": 0, "too_close_to_tell": 1}, "mean_difference": 0.08, "mean_absolute_difference_as_percent_of_the_mean_size": 19.8, "mean_absolute_difference_in_changes_between_members_as_percent_of_their_mean_size": 16.5}, "rev-vdW-DF2 against r²SCAN+rVV10": {"on_each_member's_sign": {"agree": 5, "disagree": 0}, "on_each_pair's_order": {"agree": 9, "disagree": 0, "too_close_to_tell": 1}, "mean_difference": 0.114, "mean_absolute_difference_as_percent_of_the_mean_size": 28.2, "mean_absolute_difference_in_changes_between_members_as_percent_of_their_mean_size": 29.0}, "RPBE+D3(0) against r²SCAN+rVV10": {"on_each_member's_sign": {"agree": 5, "disagree": 0}, "on_each_pair's_order": {"agree": 9, "disagree": 0, "too_close_to_tell": 1}, "mean_difference": 0.076, "mean_absolute_difference_as_percent_of_the_mean_size": 18.8, "mean_absolute_difference_in_changes_between_members_as_percent_of_their_mean_size": 25.0}}}]}